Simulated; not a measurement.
{"material": "amorphous SiO₂/largely crystalline HfO₂ with an oxide layer of 50% Sc and 50% Y", "family": "dipole layers between amorphous silica and largely crystalline hafnia", "design": {"dopant": "Y", "codopant": "Sc", "share": 50}, "added_cations_1e14_per_cm2": {"Sc": 3.63, "Y": 3.63}, "method": "Learned potentials made this structure. NEP89 quenched the two films, and PET-MAD relaxed them, and then, with every mass set to 25 u, melted the middle of the stack at 5000 K, held it at 3200 K for 4.5 ps, cooled it to 1400 K in 9 ps and then to 100 K, and relaxed it. r²SCAN at 500 eV (PAW, Γ point, dipole correction) then relaxed it for up to 12 steps, towards 0.12 eV/Å. Atoms tagged 0 stayed where the potentials put them, and those tagged 2 moved as one body. The undoped stacks' and crystalline oxides' values were calculated beforehand in the DFT code, with the same PAW files. A threshold shift is the vacuum step of a blank, which is the same stack with a layer of HfO₂, less this stack's.", "check_against_measurements": "This method missed its check: for six elements, differences between mean shifts were 0.32 V off, where 0.25 was allowed and predicting no change gives 0.44. That supports a large change's direction, and not its size. The other quantities are unchecked. Measured with Sc alone, in other stacks: −0.05 V for a whole film of its oxide, with fixed charge taken out (Adachi et al., ECS Transactions 11(4), 157, 2007). Measured with Y alone, in other stacks: −0.14 V for 0.1 nm of its oxide, and −0.22 V for 0.7 nm (Zheng et al., IEEE Transactions on Electron Devices, 2022).", "limits": "There is no silicon channel, gate metal or fixed charge, and the layer was put at the interface by hand. The potentials have no explicit long-range electrostatics. PET-MAD's energies favour large dipoles more than r²SCAN's do, so it probably exaggerates differences between layers. The slab's free faces can set its gap. The melt's height is fixed by an assumed volume for each oxide, which the added thickness mostly repeats.", "note": "This is one small glass. Its step scatters from glass to glass by 0.6 to 1.2 V, depending on the layer, so only the mean of many is a prediction. A state's shares are as the DFT code divides it among the atoms, and another division would give other shares.", "zero_of_the_shifts": "The blank only adds HfO₂ to HfO₂, which should shift nothing, yet its vacuum step lies 0.26 ± 0.05 V from that of the stack with no layer, for an unknown cause. So the zero of these shifts is unsure by about that much, and those from the blank were mostly more negative than the measured ones.", "threshold_shift_of_all_cells_V": {"mean": -0.287, "standard_error": 0.081, "cells": 128, "mean_from_the_stack_with_no_layer": -0.023}, "r2SCAN": {"vacuum_step_hafnia_less_silica_eV": -2.198, "slab_gap_eV": 3.376, "highest_filled_state_shares": {"O": 0.95, "Si": 0.0, "Hf": 0.02, "Y": 0.0, "Sc": 0.02}, "lowest_empty_state_shares": {"O": 0.4, "Si": 0.0, "Hf": 0.6, "Y": 0.0, "Sc": 0.0}, "threshold_shift_V": 1.191, "largest_force_left_eV_per_angstrom": 0.671, "dopants": {"Sc": {"effective_coordination_number": 4.96, "oxygen_bond_angstrom": 2.088, "share_of_its_oxygens_on_Si": 0.24, "share_of_its_oxygens_on_Hf": 0.76}, "Y": {"effective_coordination_number": 5.63, "oxygen_bond_angstrom": 2.307, "share_of_its_oxygens_on_Si": 0.58, "share_of_its_oxygens_on_Hf": 0.42}}, "Si_O_Si_bridges": 42, "oxygens_on_one_Si": 12, "O_O_bonds": 0}, "structure_from_the_learned_potentials": {"cell_angstrom": [10.5, 10.5, 29.0], "elements": "O Si O Si O O O O O O Si O Si O O O O Si O Si O O O Si O O Si O O O O Si Si Si O O Si O Si O O O O O O O Si Si Si O Si O Si Si O Si O O O O Si O Si Si O O O O O O Si O O Hf O O Hf Hf Hf Hf O Hf O O Hf O Hf Hf Hf Hf O Hf O O O Hf O O Hf Hf O O O O O O O O O O O Hf Hf O O O O O Hf O Hf Hf O Hf Hf O O O Hf O O O O O O O Hf O O O O O O O Y O O Y Sc O O Y O O Sc O O O O Y O Sc O Sc", "tags": "01110011101001001010010001100110000011100011000111010000011110111111101121121222211212222111122112211222212212121121222121121112222112111112121111111111111111111111", "positions_angstrom": [[3.092, 1.121, 7.652], [10.032, 7.144, 15.299], [5.537, 6.019, 9.428], [5.341, 8.391, 13.524], [2.183, 6.984, 5.861], [3.866, 6.94, 7.901], [1.785, 2.097, 9.763], [10.376, 8.28, 10.058], [0.468, 0.388, 11.323], [9.058, 6.115, 8.57], [1.0, 9.408, 10.659], [5.565, 9.463, 7.493], [1.804, 0.98, 8.617], [0.294, 5.636, 10.529], [3.583, 2.873, 5.838], [0.832, 9.074, 6.499], [7.548, 1.77, 10.404], [8.568, 6.41, 7.059], [1.859, 10.007, 9.388], [7.041, 9.083, 8.055], [3.903, 4.361, 8.135], [1.014, 6.437, 14.974], [1.005, 6.893, 8.172], [4.42, 4.039, 6.621], [9.868, 6.897, 6.17], [5.504, 8.402, 11.907], [4.171, 2.107, 12.47], [9.535, 0.22, 5.491], [8.294, 2.97, 8.12], [7.851, 1.755, 13.135], [1.802, 8.637, 11.808], [8.001, 0.454, 6.024], [0.483, 0.132, 6.226], [3.167, 1.306, 6.047], [6.786, 10.088, 5.286], [8.024, 4.979, 6.437], [3.847, 5.056, 11.816], [7.455, 7.036, 11.092], [6.476, 5.742, 10.708], [7.524, 7.674, 7.301], [7.779, 2.079, 5.845], [0.487, 0.898, 7.673], [6.943, 9.079, 9.637], [9.67, 3.306, 10.192], [7.997, 10.326, 7.553], [5.934, 3.531, 6.827], [3.774, 6.914, 6.257], [8.152, 3.135, 9.737], [1.451, 1.731, 11.324], [9.993, 7.718, 16.868], [7.532, 3.424, 6.769], [3.994, 3.463, 11.589], [3.947, 5.738, 9.008], [5.308, 9.598, 5.896], [4.627, 8.132, 5.545], [0.841, 7.464, 6.648], [4.285, 0.281, 5.479], [5.491, 1.274, 11.966], [2.788, 1.292, 12.15], [7.523, 9.979, 11.948], [7.108, 1.135, 11.821], [4.343, 5.45, 5.793], [10.406, 6.744, 9.395], [6.923, 8.604, 11.157], [7.3, 4.39, 10.343], [4.633, 7.119, 14.214], [0.954, 3.182, 11.938], [3.186, 5.668, 10.42], [4.322, 9.628, 13.797], [1.712, 0.873, 5.414], [10.329, 4.26, 11.321], [6.091, 0.768, 15.565], [3.779, 3.047, 21.707], [8.46, 8.611, 18.124], [3.693, 1.401, 16.514], [8.98, 8.293, 23.662], [0.794, 6.538, 19.725], [10.276, 3.042, 23.29], [2.365, 8.294, 22.189], [5.028, 3.042, 23.292], [6.5, 10.042, 21.9], [5.813, 3.164, 19.513], [8.718, 6.2, 15.059], [9.029, 6.541, 21.704], [10.42, 2.676, 16.696], [8.979, 1.295, 23.662], [10.276, 6.542, 23.29], [10.278, 10.041, 23.291], [7.613, 1.292, 22.186], [2.586, 1.276, 18.164], [9.991, 8.062, 19.459], [0.216, 3.301, 19.849], [3.936, 10.411, 18.887], [9.028, 10.041, 21.705], [3.73, 8.295, 23.665], [4.286, 10.151, 15.722], [4.922, 5.17, 18.764], [3.73, 4.799, 23.666], [2.364, 4.795, 22.19], [3.08, 4.632, 18.215], [7.365, 8.29, 20.054], [0.92, 4.792, 23.712], [3.73, 1.296, 23.664], [8.98, 4.794, 23.663], [1.251, 6.544, 21.901], [2.223, 6.574, 18.24], [9.03, 3.043, 21.704], [6.173, 8.292, 23.71], [3.859, 2.787, 18.919], [6.502, 3.042, 21.901], [8.787, 10.041, 16.525], [5.028, 10.042, 23.291], [3.281, 8.456, 18.434], [7.142, 6.996, 17.719], [6.172, 1.292, 23.713], [0.975, 1.096, 16.591], [1.251, 3.043, 21.903], [1.251, 10.044, 21.902], [7.614, 4.792, 22.187], [9.38, 2.526, 18.522], [2.363, 1.294, 22.19], [6.288, 6.558, 19.495], [1.54, 9.75, 18.153], [7.613, 8.293, 22.187], [0.396, 9.883, 19.863], [10.002, 5.071, 19.476], [4.46, 8.518, 16.832], [3.779, 10.044, 21.706], [5.027, 6.542, 23.29], [6.5, 6.542, 21.9], [3.78, 6.545, 21.706], [7.054, 4.735, 20.096], [1.394, 3.247, 18.097], [0.922, 8.293, 23.714], [1.966, 4.728, 20.114], [1.344, 1.298, 19.995], [7.853, 1.171, 17.79], [3.308, 4.395, 16.247], [6.799, 1.372, 19.96], [0.922, 1.292, 23.714], [9.253, 10.458, 18.942], [6.172, 4.791, 23.712], [1.952, 8.331, 20.18], [4.823, 7.988, 19.594], [8.508, 3.857, 14.273], [2.857, 5.476, 13.031], [6.417, 2.688, 17.711], [2.294, 7.99, 13.73], [2.021, 4.698, 14.703], [0.247, 3.792, 15.115], [5.426, 5.534, 11.952], [7.866, 10.472, 14.575], [4.274, 2.52, 14.022], [6.49, 4.342, 15.172], [0.5, 9.616, 16.239], [2.3, 9.418, 15.449], [6.747, 8.528, 14.367], [10.25, 8.593, 14.519], [8.64, 2.093, 15.961], [6.465, 6.488, 15.561], [9.358, 4.627, 12.524], [5.251, 2.758, 15.722], [6.799, 9.94, 18.09], [5.779, 9.91, 19.768]]}, "structure_after_r2SCAN": {"cell_angstrom": [10.5, 10.5, 29.0], "elements": "O Si O Si O O O O O O Si O Si O O O O Si O Si O O O Si O O Si O O O O Si Si Si O O Si O Si O O O O O O O Si Si Si O Si O Si Si O Si O O O O Si O Si Si O O O O O O Si O O Hf O O Hf Hf Hf Hf O Hf O O Hf O Hf Hf Hf Hf O Hf O O O Hf O O Hf Hf O O O O O O O O O O O Hf Hf O O O O O Hf O Hf Hf O Hf Hf O O O Hf O O O O O O O Hf O O O O O O O Y O O Y Sc O O Y O O Sc O O O O Y O Sc O Sc", "tags": "01110011101001001010010001100110000011100011000111010000011110111111101121121222211212222111122112211222212212121121222121121112222112111112121111111111111111111111", "positions_angstrom": [[3.092, 1.121, 7.652], [9.595, 6.951, 14.895], [5.53, 5.99, 9.437], [5.102, 8.397, 13.397], [2.183, 6.984, 5.861], [3.866, 6.94, 7.901], [1.698, 2.112, 9.748], [10.358, 8.248, 10.054], [0.356, 0.361, 11.29], [9.058, 6.115, 8.57], [0.961, 9.388, 10.661], [5.565, 9.463, 7.493], [1.804, 0.98, 8.617], [0.271, 5.576, 10.492], [3.583, 2.873, 5.838], [0.832, 9.074, 6.499], [7.519, 1.66, 10.273], [8.568, 6.41, 7.059], [1.848, 10.018, 9.419], [7.041, 9.083, 8.055], [3.903, 4.361, 8.135], [0.57, 6.269, 14.499], [1.005, 6.893, 8.172], [4.42, 4.039, 6.621], [9.868, 6.897, 6.17], [5.344, 8.513, 11.798], [4.112, 1.946, 12.224], [9.535, 0.22, 5.491], [8.294, 2.97, 8.12], [7.622, 1.682, 12.972], [1.733, 8.62, 11.835], [8.001, 0.454, 6.024], [0.483, 0.132, 6.226], [3.167, 1.306, 6.047], [6.786, 10.088, 5.286], [8.024, 4.979, 6.437], [3.762, 4.901, 11.738], [7.319, 6.964, 11.186], [6.42, 5.639, 10.724], [7.524, 7.674, 7.301], [7.779, 2.079, 5.845], [0.487, 0.898, 7.673], [6.94, 8.998, 9.624], [9.64, 3.212, 10.216], [7.997, 10.326, 7.553], [5.934, 3.531, 6.827], [3.774, 6.914, 6.257], [8.13, 3.062, 9.721], [1.352, 1.688, 11.287], [9.642, 7.386, 16.51], [7.532, 3.424, 6.769], [3.888, 3.328, 11.385], [3.947, 5.738, 9.008], [5.308, 9.598, 5.896], [4.627, 8.132, 5.545], [0.841, 7.464, 6.648], [4.285, 0.281, 5.479], [5.359, 1.073, 11.618], [2.69, 1.179, 12.049], [7.468, 9.886, 11.897], [6.98, 1.019, 11.647], [4.343, 5.45, 5.793], [10.402, 6.724, 9.381], [6.816, 8.529, 11.128], [7.28, 4.311, 10.354], [4.438, 6.984, 13.782], [0.901, 3.145, 11.984], [3.156, 5.653, 10.396], [4.057, 9.496, 13.962], [1.712, 0.873, 5.414], [10.275, 4.224, 11.295], [6.09, 0.552, 15.535], [3.364, 2.632, 21.303], [8.095, 8.221, 17.776], [3.529, 0.994, 16.121], [8.565, 7.878, 23.257], [0.403, 6.136, 19.32], [9.862, 2.627, 22.886], [1.95, 7.88, 21.785], [4.614, 2.628, 22.887], [6.085, 9.628, 21.495], [5.401, 2.767, 19.177], [8.262, 6.063, 14.673], [8.614, 6.127, 21.3], [10.081, 2.258, 16.333], [8.565, 0.88, 23.257], [9.862, 6.127, 22.885], [9.863, 9.627, 22.886], [7.199, 0.878, 21.782], [2.242, 0.853, 17.632], [9.587, 7.66, 19.105], [-0.128, 2.862, 19.464], [3.637, 9.866, 18.083], [8.614, 9.626, 21.3], [3.316, 7.88, 23.261], [4.568, 9.751, 15.941], [4.513, 4.756, 18.326], [3.315, 4.384, 23.262], [1.949, 4.381, 21.786], [2.668, 4.205, 17.809], [6.896, 7.925, 19.669], [0.506, 4.378, 23.308], [3.315, 0.881, 23.26], [8.565, 4.379, 23.258], [0.837, 6.13, 21.497], [1.76, 6.114, 17.792], [8.616, 2.628, 21.299], [5.758, 7.877, 23.306], [3.493, 2.34, 18.482], [6.087, 2.627, 21.497], [8.531, 9.743, 16.318], [4.613, 9.627, 22.887], [2.805, 7.943, 17.754], [6.869, 6.571, 17.433], [5.758, 0.877, 23.308], [0.753, 0.737, 16.033], [0.836, 2.628, 21.498], [0.836, 9.63, 21.497], [7.2, 4.378, 21.782], [9.066, 2.061, 18.144], [1.949, 0.879, 21.786], [5.827, 6.166, 19.092], [1.068, 9.464, 17.849], [7.199, 7.878, 21.782], [-0.035, 9.507, 19.517], [9.646, 4.626, 19.11], [4.4, 7.703, 16.494], [3.364, 9.629, 21.302], [4.613, 6.127, 22.886], [6.086, 6.127, 21.495], [3.365, 6.131, 21.302], [6.611, 4.349, 19.732], [1.05, 2.772, 17.734], [0.507, 7.878, 23.31], [1.606, 4.328, 19.716], [1.04, 0.883, 19.645], [7.449, 0.787, 17.428], [2.711, 4.073, 15.84], [6.333, 0.93, 19.564], [0.507, 0.877, 23.31], [8.744, 10.046, 18.71], [5.758, 4.377, 23.308], [1.57, 7.907, 19.746], [4.344, 7.566, 19.13], [8.142, 3.714, 14.058], [2.703, 5.271, 12.913], [6.14, 2.409, 17.426], [2.261, 7.64, 13.63], [1.47, 4.435, 14.297], [-0.248, 3.633, 14.984], [5.354, 5.327, 11.925], [7.865, 10.254, 14.296], [4.383, 2.315, 13.736], [6.186, 4.129, 15.05], [0.219, 9.249, 15.964], [2.157, 8.63, 15.742], [6.435, 8.509, 14.342], [9.737, 8.484, 14.243], [8.333, 1.742, 15.603], [6.015, 6.273, 15.338], [9.302, 4.591, 12.481], [5.067, 2.474, 15.51], [6.29, 9.498, 17.602], [5.327, 9.396, 19.36]]}, "run_times": ["melt and quench of 2 cells with the learned potential PET-MAD, 64 runs (164 atoms): 2,066 to 5,312 s each on 4 vCPUs (AMD EPYC, Intel Xeon).", "r²SCAN relaxation, 128 runs (164 atoms): 88 to 698 s each on 16 vCPUs (AMD EPYC, Intel Xeon).", "HSE06 single point, 4 runs (164 atoms): 453 to 908 s each on 16 vCPUs (AMD EPYC, Intel Xeon)."]}